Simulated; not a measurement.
{"title": "On Mo(110) with an adatom, one Mo atom takes 3 hfac", "sort": "ligands on a metal's adatom", "process": "A model of a step in thermal atomic layer etching. Materials and reagents are varied systematically, so this pair needn't be a known or workable etch.", "surface": "Mo(110) with an adatom. The reacting atom is the added Mo. It starts with 4 Mo as neighbours.", "notation": "Each energy is that of its equation's right side less the left, so it's negative where energy is released. What isn't in square brackets is a gas. hfac is hexafluoroacetylacetonate.", "series": [{"series": "On metals with an adatom, a metal atom takes 3 hfac", "what_changes": "the surface", "here": "Mo(110) with an adatom"}, {"series": "On Mo(110) with an adatom, one Mo atom takes 3 of an anionic ligand", "what_changes": "the ligand", "here": "hfac"}, {"series": "On Mo(110) with an adatom, one Mo atom takes one hfac after another", "what_changes": "their number", "here": 3}], "method": {"slab": "The slab was cut from the crystal at r²SCAN+rVV10's lattice, with 3 atomic layers, of which the lowest is held at the bulk's places. One further atom sits where the crystal would go on. For this record DFT relaxed all but the 25 held atoms of the slab's 76 (Mo₇₆), in a periodic cell of 15.72 by 13.61 Å at 55° (1.75 nm²) that is 25 Å high.", "dft": "Plane-wave PAW DFT in our DFT code, with a cutoff of 570 eV (around which the plane waves fade out), a 3×3 mesh of k-points centred on Γ, Gaussian smearing of 0.1 eV and a dipole correction. Each gas is one molecule in a box, at the same cutoff. Structures were converged on r²SCAN+rVV10's own forces, to 0.03 eV/Å unless a doubt says otherwise, by our optimiser, in which a learned potential only chooses the next point. Each energy is then a single point with a search for lower electronic states, magnetic ones included. The values in rev-vdW-DF2 and RPBE are such single points on r²SCAN+rVV10's structures, and not those methods' own minima or saddles. RPBE has no dispersion term, so can put a state that dispersion binds, as it does a large adsorbed molecule, far too high.", "search": "Each changed surface was searched with the potential PET-MAD-S 1.6, learned from r²SCAN without spin, with D3(BJ) added, in 144 to 240 relaxations from random starts, short hot dynamics and ligands placed anew. The lowest forms were then annealed and ranked again by a second learned potential, for further starts. Only forms in which every ligand is whole and bonded to the reacting atom, and no other metal atom has moved by over 1.6 Å, were counted. Each ligand also had to be no more than 0.3 Å further from the adatom than from the terrace. Molecules' shapes and spins were searched with the learned potential OrbMol-v2. DFT relaxed the lowest one or few of each, and its own lowest is given. A lower form may exist.", "crystal": "The bulk crystal is Mo in the space group Im-3m, relaxed in r²SCAN+rVV10, with a 21×21×21 mesh of k-points."}, "known_errors": ["This sort of step hasn't been checked against measurements on surfaces.", "A search with twice the effort and another seed led DFT to a form of one of the changed surfaces over 0.1 eV lower in 11 of 46 repeated cases (by up to 1.33 eV). Those repeats were made without any deeper search. On halides, slabs with 1.5 to 2.1 times the atoms changed 12 cases' energies by 0.076 eV on average (2.1% of their mean size), and by at most 0.22. VASP, on the same structures and where it found the same total moments, changed 26 cases' energies by 0.035 eV on average (1.3% of their mean size), and by at most 0.18. A finer k-mesh changed 24 cases' energies by 0.007 eV on average (0.2% of their mean size), and by at most 0.08.", "Molecules and crystals passed our check of the changes between like cases, against measured or tabulated enthalpies, which include the vibrations that these energies lack. r²SCAN+rVV10's mean errors, with their shares of the enthalpies' mean size, were 0.17 eV (5%) for 19 sublimations of halides, 0.10 eV (9%) for 13 gaseous dimers and adducts, 0.31 eV (33%) for 9 gas reactions that each exchange two to four F for Cl (half of it from InF₃ alone) and 0.33 eV (35%) for 4 reactions that form gaseous acetylacetonates. In the first two groups its values mostly lie above the enthalpies. On r²SCAN+rVV10's structures the four shares were 4, 8, 50 and 52% in HSE06-D3(BJ); 11, 10, 39 and 46% in rev-vdW-DF2; 43, 42, 41 and 53% in RPBE; 4, 5, 35 and 24% in ωB97M-V.", "Energies are electronic ones, extrapolated to no smearing, with no zero-point, thermal or entropy terms and no spin–orbit coupling. They hold for this slab and coverage, and the slab's size wasn't varied for this case.", "These are differences between minima. No barrier was calculated, nor any decomposition of the ligands, and each gas is the one written molecule, though some would condense or form larger ones."], "doubts": ["Some of these results are doubtful; see the notes after them."], "values": [{"quantity": "energy to take up the last ligand from its acid", "definition": "[the surface with 2 hfac on its Mo atom] + Hhfac → [the surface with 3 hfac on its Mo atom] + 0.5 H₂", "eV": {"r²SCAN+rVV10": -3.08, "rev-vdW-DF2": -2.55, "RPBE": -0.02}, "agreement": "The 2 methods with dispersion agree on the sign, and span 0.53 eV, or 17% of r²SCAN+rVV10's value."}, {"quantity": "energy for the atom to leave with its ligands", "definition": "[the surface with 3 hfac on its Mo atom] → [the surface without its Mo atom] + Mo(hfac)₃", "eV": {"r²SCAN+rVV10": 9.19, "rev-vdW-DF2": 8.21, "RPBE": 1.84}, "agreement": "The 2 methods with dispersion agree on the sign, and span 0.98 eV, or 11% of r²SCAN+rVV10's value. RPBE, without dispersion, has the same sign as r²SCAN+rVV10."}, {"quantity": "energy of the whole removal from this site", "definition": "[the starting surface] + 3 Hhfac → [the surface without its Mo atom] + Mo(hfac)₃ + 1.5 H₂", "eV": {"r²SCAN+rVV10": -2.31, "rev-vdW-DF2": -1.69, "RPBE": -1.19}, "agreement": "The 2 methods with dispersion agree on the sign, and span 0.62 eV, or 27% of r²SCAN+rVV10's value. RPBE, without dispersion, has the same sign as r²SCAN+rVV10."}, {"quantity": "energy of the whole removal from the bulk crystal", "definition": "[one Mo atom's share of the bulk crystal] + 3 Hhfac → Mo(hfac)₃ + 1.5 H₂", "eV": {"r²SCAN+rVV10": -1.38, "rev-vdW-DF2": -0.81, "RPBE": -0.42}, "agreement": "The 2 methods with dispersion agree on the sign, and span 0.57 eV, or 41% of r²SCAN+rVV10's value. RPBE, without dispersion, has the same sign as r²SCAN+rVV10."}], "notes": ["In the search for the surface with 2 hfac on its Mo atom, the learned potential met a form 1.15 eV below its own lowest, in which a ligand broke up or bonded to another atom than a metal's, and which DFT didn't calculate. That form was passed over, so the state may be metastable.", "In the surface with 2 hfac on its Mo atom one hfac has a Bader charge of -2.2, so the surface has reduced it, and it's no longer a plain singly charged anion.", "In the search for the surface with 3 hfac on its Mo atom, the learned potential met a form 5.54 eV below its own lowest, in which a ligand broke up or bonded to another atom than a metal's, and which DFT didn't calculate (DFT met a form 0.25 eV lower in which a ligand lay over 0.3 Å nearer to a terrace atom than to the reacting one). That form was passed over, so the state may be metastable.", "In the surface with 3 hfac on its Mo atom one hfac has a Bader charge of -2.2, so the surface has reduced it, and it's no longer a plain singly charged anion.", "In rev-vdW-DF2 the atoms' moments differ much from r²SCAN+rVV10's in the surface with 3 hfac on its Mo atom."], "states": {"about": "All of these are r²SCAN+rVV10's, unless a key names another method. An atom's number is its place in the cell, and a bonded neighbour is any atom within about 1.3 times the sum of the covalent radii. Atoms' moments are Hirshfeld's. Where a molecule has no bound empty level, its LUMO is a state of its box. A d band's centre is taken from 10 eV below the Fermi level to 5 eV above. The dipole is the whole cell's, and is positive where its positive end is on top. Numbers differ from state to state. Positions are those of the reacting atom, its ligands and their bonded neighbours, or of the atoms around a vacancy, with the vacuum along +z.", "each": [{"state": "the starting surface", "formula": "Mo₇₆", "bonded_neighbours_Å": {"Mo76": "Mo63 2.39, Mo64 2.39, Mo68 2.76, Mo59 2.76"}, "bonds_that_tie_it_to_the_surface_Å": {"Mo76": [2.39, 2.39, 2.76, 2.76]}, "bader_charges_e": {"Mo76": -0.08}, "work_function_eV": 4.55, "d_band_centres_from_the_fermi_level_eV": {"Mo76": -0.06}, "dipole_e_Å": 0.25, "positions_Å": "Mo59 11.00 2.27 10.39; Mo63 9.42 4.45 10.30; Mo64 12.59 4.45 10.30; Mo68 11.00 6.63 10.39; Mo76 11.00 4.45 12.09"}, {"state": "the surface with 2 hfac on its Mo atom", "formula": "Mo₇₆C₁₀H₂O₄F₁₂", "other_starts_relaxed_by_dft_lie_higher_by_eV": [0.18, 0.23], "bonded_neighbours_Å": {"Mo76": "O103 2.05, O77 2.05, O89 2.08, O91 2.08, Mo64 2.57, Mo63 2.57, Mo59 2.95, Mo68 2.96"}, "bonds_that_tie_it_to_the_surface_Å": {"Mo76": [2.57, 2.57, 2.95, 2.96]}, "ligands'_bonds_to_metal_atoms_Å": ["hfac: O77–Mo64 2.13, O77–Mo76 2.05, C78–Mo69 2.21, C83–Mo69 2.42, C84–Mo68 2.46, C84–Mo73 2.39, O89–Mo68 2.11, O89–Mo76 2.08", "hfac: O91–Mo59 2.11, O91–Mo76 2.08, C92–Mo54 2.39, C92–Mo59 2.46, C97–Mo58 2.42, C98–Mo58 2.21, O103–Mo63 2.13, O103–Mo76 2.05"], "rise_from_its_starting_place_Å": 0.22, "bader_charges_e": {"Mo76": 1.29, "O77": -1.14, "O89": -1.15, "O91": -1.15, "O103": -1.14, "sum over the ligands": -4.4}, "moments_muB": {"cell": 0.97, "Mo76": 0.91, "O77": 0.03, "O89": 0.03, "O91": 0.03, "O103": 0.03}, "work_function_eV": 4.74, "d_band_centres_from_the_fermi_level_eV": {"Mo76": -0.41}, "dipole_e_Å": 0.06}, {"state": "the surface with 3 hfac on its Mo atom", "formula": "Mo₇₆C₁₅H₃O₆F₁₈", "bonded_neighbours_Å": {"Mo76": "O117 2.05, O105 2.09, O77 2.26, O103 2.38, Mo59 2.52, Mo60 2.66, Mo64 2.80, Mo55 3.19"}, "bonds_that_tie_it_to_the_surface_Å": {"Mo76": [2.52, 2.66, 2.8, 3.19]}, "ligands'_bonds_to_metal_atoms_Å": ["hfac: O77–Mo64 2.10, O77–Mo76 2.26, C78–Mo69 2.29, C83–Mo69 2.40, C84–Mo73 2.20, O89–Mo68 2.09, O89–Mo72 2.28", "hfac: O91–Mo63 2.15, O91–Mo67 2.08, C92–Mo62 2.37, C92–Mo67 2.46, C97–Mo58 2.33, C97–Mo62 2.43, C98–Mo58 2.19, O103–Mo59 2.19, O103–Mo63 2.23, O103–Mo76 2.38", "hfac: O105–Mo55 2.14, O105–Mo76 2.09, C106–Mo55 2.27, C111–Mo51 2.45, C112–Mo51 2.33, O117–Mo60 2.07, O117–Mo76 2.05"], "rise_from_its_starting_place_Å": 0.19, "bader_charges_e": {"Mo76": 1.13, "O77": -1.12, "O89": -1.13, "O91": -1.1, "O103": -1.14, "O105": -1.14, "O117": -1.13, "sum over the ligands": -6.4}, "moments_muB": {"cell": 0.94, "Mo76": 0.96, "O77": 0.02, "O89": 0.0, "O91": 0.0, "O103": 0.01, "O105": 0.03, "O117": 0.03}, "work_function_eV": 4.81, "d_band_centres_from_the_fermi_level_eV": {"Mo76": -0.37}, "dipole_e_Å": -0.04, "positions_Å": "Mo51 15.70 0.01 10.44; Mo54 9.39 -0.04 10.32; Mo55 12.46 -0.01 10.40; Mo56 17.29 2.22 10.33; Mo58 7.78 2.19 10.34; Mo59 10.95 2.26 10.22; Mo60 14.13 2.28 10.33; Mo62 6.32 4.42 10.42; Mo63 9.55 4.50 10.29; Mo64 12.58 4.51 10.29; Mo65 15.75 4.47 10.30; Mo67 7.78 6.65 10.47; Mo68 10.95 6.63 10.17; Mo69 14.13 6.65 10.35; Mo72 9.50 8.92 10.38; Mo73 12.70 8.87 10.38; Mo76 12.36 2.56 12.29; O77 12.43 4.82 12.36; C78 13.40 5.85 12.36; C79 14.53 5.45 13.31; F80 14.08 4.81 14.39; F81 15.30 6.45 13.72; F82 15.41 4.54 12.72; C83 13.10 7.31 12.41; C84 11.93 8.21 12.32; C85 11.81 9.26 13.40; F86 12.99 9.68 13.85; F87 11.15 10.37 12.92; F88 11.08 8.84 14.45; O89 10.69 7.73 11.92; H90 13.88 7.82 12.97; O91 8.83 5.63 11.96; C92 7.64 5.00 12.30; C93 7.15 5.55 13.63; F94 7.42 6.86 13.74; F95 5.83 5.37 13.80; F96 7.77 4.94 14.66; C97 7.61 3.50 12.26; C98 8.80 2.59 12.24; C99 8.89 1.53 13.30; F100 7.71 1.16 13.79; F101 9.68 1.90 14.33; F102 9.49 0.38 12.80; O103 10.08 3.17 12.00; H104 6.83 3.12 12.93; O105 12.28 0.48 12.48; C106 13.18 -0.57 12.49; C107 12.57 -1.64 13.36; F108 11.32 -1.99 12.94; F109 13.31 -2.76 13.38; F110 12.43 -1.22 14.63; C111 14.61 -0.33 12.61; C112 15.17 0.99 12.48; C113 16.27 1.37 13.44; F114 15.80 2.01 14.52; F115 17.17 2.25 12.86; F116 16.98 0.33 13.87; O117 14.36 2.14 12.38; H118 15.18 -1.04 13.21"}, {"state": "Hhfac", "formula": "C₅H₂O₂F₆", "bonded_neighbours_Å": {"H1": "O14 1.01"}, "bader_charges_e": {"H1": 0.65, "O14": -1.16}}, {"state": "H₂", "formula": "H₂", "bonded_neighbours_Å": {"H1": "H2 0.74"}, "bader_charges_e": {"H1": 0.0, "H2": 0.0}}, {"state": "the surface without its Mo atom", "formula": "Mo₇₅", "work_function_eV": 4.85, "dipole_e_Å": 0.0}, {"state": "Mo(hfac)₃", "formula": "MoC₁₅H₃O₆F₁₈", "other_starts_relaxed_by_dft_lie_higher_by_eV": [0.0], "bonded_neighbours_Å": {"Mo1": "O14 2.05, O42 2.05, O2 2.05, O28 2.05, O30 2.05, O16 2.05"}, "bader_charges_e": {"Mo1": 2.19, "O2": -1.18, "O14": -1.18, "O16": -1.18, "O28": -1.18, "O30": -1.18, "O42": -1.18}, "moments_muB": {"molecule": 3.0, "Mo1": 2.13}, "homo_lumo_gap_eV": {"r²SCAN+rVV10": 1.09}, "positions_Å": "Mo1 10.75 10.93 10.62; O2 11.81 10.80 8.87; C3 12.36 11.76 8.23; C4 13.05 11.29 6.95; F5 13.98 10.37 7.23; F6 13.64 12.30 6.29; F7 12.15 10.73 6.13; C8 12.39 13.10 8.58; C9 11.78 13.60 9.73; C10 11.86 15.09 10.05; F11 10.63 15.61 10.13; F12 12.55 15.77 9.13; F13 12.47 15.27 11.23; O14 11.13 12.94 10.60; H15 12.91 13.79 7.94; O16 10.36 8.92 10.58; C17 9.36 8.34 10.05; C18 9.39 6.82 10.22; F19 10.50 6.32 9.67; F20 9.40 6.51 11.53; F21 8.33 6.22 9.66; C22 8.30 8.93 9.36; C23 8.21 10.31 9.16; C24 7.02 10.89 8.39; F25 7.46 11.55 7.31; F26 6.35 11.75 9.16; F27 6.17 9.94 7.98; O28 9.02 11.20 9.56; H29 7.53 8.30 8.96; O30 9.74 11.08 12.40; C31 10.22 10.96 13.57; C32 9.15 11.12 14.66; F33 8.19 10.20 14.50; F34 8.59 12.32 14.58; F35 9.66 10.97 15.89; C36 11.54 10.71 13.92; C37 12.55 10.55 12.98; C38 13.99 10.29 13.45; F39 14.08 10.22 14.79; F40 14.79 11.28 13.03; F41 14.44 9.14 12.94; O42 12.45 10.61 11.72; H43 11.79 10.63 14.97"}]}, "notes_on_the_results": {"doubts": ["In the surface with 3 hfac on its Mo atom the ligands come within 2.5 Å of their periodic images, so its energy is that of a crowded layer."]}, "run_times": ["r²SCAN+rVV10 relaxation in our DFT code, with the learned potential PET-MAD choosing the steps, 4 runs (76 to 104 atoms): 830 to 1,216 s each on 32 vCPUs (AMD EPYC).", "r²SCAN+rVV10 single point in our DFT code, with a search for lower electronic states, 4 runs (76 to 104 atoms): 938 to 1,357 s each on 32 vCPUs (AMD EPYC).", "rev-vdW-DF2 single point in our DFT code, with a search for lower electronic states, 2 runs (75 to 76 atoms): 564 to 715 s each on 16 vCPUs (AMD EPYC).", "RPBE single point in our DFT code, with a search for lower electronic states, 2 runs (75 to 76 atoms): 452 to 505 s each on 16 vCPUs (AMD EPYC, Intel Xeon).", "search for low forms with the learned potential PET-MAD and D3(BJ), 4 runs (75 to 118 atoms): 1,080 to 2,584 s each on 16 vCPUs (AMD EPYC, Intel Xeon).", "anneals by molecular dynamics, and relaxations with a learned potential, and not DFT, 3 runs (75 to 118 atoms): 60 to 109 s each on one shared H100.", "rev-vdW-DF2 single point in our DFT code, with a search for lower electronic states (104 atoms): 401 s on 32 vCPUs (AMD EPYC).", "RPBE single point in our DFT code, with a search for lower electronic states (104 atoms): 334 s on 32 vCPUs (AMD EPYC).", "r²SCAN+rVV10 relaxation in our DFT code, with the learned potential PET-MAD choosing the steps, 4 runs (118 atoms): 1,117 to 1,612 s each on 60 vCPUs (Intel Xeon).", "r²SCAN+rVV10 single point in our DFT code, with a search for lower electronic states, 4 runs (118 atoms): 805 to 1,062 s each on 60 vCPUs (Intel Xeon).", "rev-vdW-DF2 single point in our DFT code, with a search for lower electronic states (118 atoms): 509 s on 60 vCPUs (Intel Xeon).", "RPBE single point in our DFT code, with a search for lower electronic states (118 atoms): 352 s on 60 vCPUs (Intel Xeon).", "search for a molecule's low forms with the learned potential OrbMol-v2, 3 runs (2 to 43 atoms): 16 to 875 s each on 8 vCPUs (AMD EPYC).", "r²SCAN+rVV10 relaxation of a molecule in our DFT code, with the learned potential OrbMol-v2 choosing the steps, 4 runs (2 to 43 atoms): 10 to 1,315 s each on 16 vCPUs (AMD EPYC).", "r²SCAN+rVV10 single point of a molecule in our DFT code, with a search for lower electronic states, 3 runs (15 to 43 atoms): 29 to 330 s each on 16 vCPUs (AMD EPYC).", "rev-vdW-DF2 single point of a molecule in our DFT code, with a search for lower electronic states, 2 runs (15 to 43 atoms): 20 to 120 s each on 16 vCPUs (AMD EPYC).", "RPBE single point of a molecule in our DFT code, with a search for lower electronic states, 2 runs (15 to 43 atoms): 13 to 69 s each on 16 vCPUs (AMD EPYC).", "r²SCAN+rVV10 single point of a molecule in our DFT code, with a search for lower electronic states (2 atoms): 37 s on 8 vCPUs (AMD EPYC).", "rev-vdW-DF2 single point of a molecule in our DFT code, with a search for lower electronic states (2 atoms): 16 s on 8 vCPUs (AMD EPYC).", "RPBE single point of a molecule in our DFT code, with a search for lower electronic states (2 atoms): 8 s on 8 vCPUs (AMD EPYC).", "r²SCAN+rVV10 relaxation in our DFT code, with the learned potential PET-MAD choosing the steps (75 atoms): 216 s on 16 vCPUs (AMD EPYC).", "r²SCAN+rVV10 single point in our DFT code, with a search for lower electronic states (75 atoms): 1,522 s on 16 vCPUs (Intel Xeon).", "r²SCAN+rVV10 single point of the bulk crystal in our DFT code, with a search for lower electronic states (1 atoms): 14 s on 16 vCPUs (AMD EPYC).", "rev-vdW-DF2 single point of the bulk crystal in our DFT code, with a search for lower electronic states (1 atoms): 10 s on 16 vCPUs (AMD EPYC).", "RPBE single point of the bulk crystal in our DFT code, with a search for lower electronic states (1 atoms): 9 s on 16 vCPUs (AMD EPYC)."]}